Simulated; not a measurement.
{"formula": "MoSe2", "space_group": "R3m", "property": "shifts of the vibrations at Γ with pressure", "method": {"name": "harmonic modes at Γ, from force constants by displacements in r²SCAN+rVV10, in cells with 2% less and more volume, with the shape and atoms relaxed", "program": "The DFT code, with our own scripts for the modes and their slopes", "known_error": "In our tests on 14 insulators without moments, half of 62 measured slopes, all under 10 cm⁻¹ per GPa, were met within 0.4, and nine in ten within 1.1."}, "notes": ["A Grüneisen parameter is −d ln ν/d ln V, and a slope is that times the frequency over the bulk modulus, both at zero pressure and 0 K.", "Polar modes are taken at their transverse frequencies.", "In our tests, two codes' Grüneisen parameters differed by up to 0.15 for lines above 170 cm⁻¹, and mostly by up to 0.4 for those from 90 to 150, and none under 90 was compared."], "caution": "The crystal's structure or ground state is in some doubt; see the notes after the results.", "values": {"highest_mode_slope_cm-1_per_GPa": 1.5, "highest_mode_gruneisen_parameter": 0.16, "least_gruneisen_parameter_of_modes_from_50_cm-1": 0.16, "modes": [{"frequency_cm-1": 170, "symmetry": "E", "allowed_in": "Raman and infrared", "gruneisen_parameter": 0.38, "slope_cm-1_per_GPa": 1.8, "kinetic_energy_and_motion": "Se 100%"}, {"frequency_cm-1": 248, "symmetry": "A1", "allowed_in": "Raman and infrared", "gruneisen_parameter": 0.45, "slope_cm-1_per_GPa": 3.0, "kinetic_energy_and_motion": "Se 100%"}, {"frequency_cm-1": 287, "symmetry": "E", "allowed_in": "Raman and infrared", "gruneisen_parameter": 0.22, "slope_cm-1_per_GPa": 1.7, "kinetic_energy_and_motion": "Mo 62%, Se 38%; stretches Mo–Se"}, {"frequency_cm-1": 352, "symmetry": "A1", "allowed_in": "Raman and infrared", "gruneisen_parameter": 0.16, "slope_cm-1_per_GPa": 1.5, "kinetic_energy_and_motion": "Mo 62%, Se 38%; stretches Mo–Se"}], "bulk_modulus_GPa": 37, "percent_change_of_axes_for_1_percent_of_volume": {"a": 0.11, "c": 0.79}}, "measured": ["Measured on MoSe2 (P63/mmc): bulk modulus 45.7 GPa."], "structure": {"cell": {"a": 3.308, "c": 19.604}, "sites": [["Mo", "3a", 0, 0, 0], ["Se", "3a", 0, 0, 0.2489], ["Se", "3a", 0, 0, 0.4178]], "relaxed_in": "r²SCAN+rVV10", "starting_structure": "a calculated one from the Open Quantum Materials Database"}, "ground_state": {"method": "r²SCAN+rVV10", "program": "dft", "energy_above_hull_meV_per_atom": 0, "magnetic_order": "none"}, "notes_on_the_results": {"notes": ["A separate calculation of its harmonic spectrum, by frozen waves, found no imaginary mode at its own wavevectors.", "The remaining notes are on the crystal's structure and ground state.", "At its size, the gap in r²SCAN+rVV10 is typically 20 to 40% too narrow, by our tests, and can be under half the real one."]}, "run_times": {"this_property": ["r²SCAN+rVV10 relaxation in a fixed cell, 5 runs (3 atoms, 722 k-points): from 9 s (1 step) to 26 s (4 steps) on 4 vCPUs (AMD EPYC), summing to 82 s.", "r²SCAN+rVV10 finite-difference Γ-point phonons with their ground state, 3 runs (3 atoms, 256 k-points): 78 s to 1.9 min each on 4 vCPUs (AMD EPYC), summing to 4.9 min.", "Together these used 25 vCPU-minutes."]}}